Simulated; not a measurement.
{"formula": "Sc2HI3", "space_group": "C2/m", "property": "orbital make-up of the electronic states", "method": {"name": "r²SCAN+rVV10, with Löwdin's projections of the states", "program": "our DFT code", "known_error": "In our tests on 61 crystals, our DFT code and VASP agreed within 0.05 eV on a centre and 1 point on a share nine times in ten, but another choice of orbitals often changes a share by 10 to 60% of itself, and typically moves a centre by 0.1 eV, or by 0.3 for an early metal's d and 0.7 for a metal's p."}, "notes": ["Our DFT code projects the states on free atoms' orbitals, made orthogonal by Löwdin's method, and our own script averages over energy, so counts and shares are approximate.", "A shell's centre is the mean energy of the middle 80% of its filled states, over all its element's atoms, and its marks are the means around their 10% and 90% points. Its count includes its share of the bonds, so a formally empty shell has one too.", "Energies are from the Fermi level, and states are counted down to −12 eV, or −17 for Sc 3d and I 5p. A shell may have gaps between its marks, so its centre is a mean and needn't be a level. Weight in a distant band can pull a mark far out, and the centre too.", "Densities of states are of both spins, and are converged to about 5%, except beside narrow peaks and in dips. Those at the Fermi level are averaged over about 0.1 eV, so beside a steep edge they take in its tail.", "The rest of the states lies in shells that aren't named, such as most elements' outer s, or in no orbital, as between the atoms. Most metals' empty p shells aren't projected on, so their neighbours' counts and shares take in part of that weight.", "The d shell of Sc is wide enough to take in part of the neighbours' states, so its weight in the filled states and at the Fermi level can be too high.", "These states are calculated without spin–orbit coupling, which would split I 5p.", "The remaining notes are on the crystal's structure and ground state.", "Without a U, r²SCAN+rVV10 can turn an insulating oxide or halide with moments into a metal.", "r²SCAN+rVV10 can give a metal moments that are too large, or that the real one lacks, and can choose the wrong order."], "caution": "The crystal's structure or ground state is in some doubt; see the notes after the results.", "structure": {"cell": {"a": 18.169, "b": 3.833, "c": 10.514, "beta": 110.14}, "sites": [["Sc", "4i", 0.0753, 0, 0.2444], ["Sc", "4i", 0.4253, 0, 0.0296], ["H", "4i", 0.4563, 0, 0.8585], ["I", "4i", 0.0814, 0, 0.756], ["I", "4i", 0.1983, 0, 0.1336], ["I", "4i", 0.3604, 0, 0.5441]], "relaxed_in": "r²SCAN+rVV10", "starting_structure": "a calculated one from the Alexandria database"}, "values": {"filled_shells": {"Sc 3d": {"electrons_per_atom": 1.9, "centre_eV": -3.08, "lower_mark_eV": null, "upper_mark_eV": -0.4}, "H 1s": {"electrons_per_atom": 1.3, "centre_eV": -6.32, "lower_mark_eV": -7.3, "upper_mark_eV": -4.4}, "I 5p": {"electrons_per_atom": 5.3, "centre_eV": -4.44, "lower_mark_eV": -5.8, "upper_mark_eV": -3.2}}, "states_at_the_fermi_level_per_eV_per_atom": 0.21, "mean_states_per_eV_per_atom_in_ranges_from_the_fermi_level": {"−1.5 to 0 eV": 0.15, "−0.3 to 0 eV": 0.18, "0 to 0.3 eV": 0.44, "0 to 1.5 eV": 0.85}, "shares_at_the_fermi_level_percent": {"Sc 3d": 89, "I 5p": 6, "the rest": 5}, "states_at_the_fermi_level_per_eV_per_atom_of_its_element": {"Sc 3d": 0.56, "H 1s": 0.0, "I 5p": 0.025}}, "ground_state": {"method": "r²SCAN+rVV10", "program": "our DFT code", "energy_above_hull_meV_per_atom": 36, "magnetic_order": "antiferromagnetic", "kind_of_order_is_decided_in_this_method": false}, "notes_on_the_results": {"notes": ["Part of Sc 3d lies far down, among the s bands, which pull its lower mark down to −7.3 eV, so that isn't given as a value.", "Within 1.5 eV of the Fermi level the density of states, per eV and atom and averaged over about 0.1 eV, is highest (1.48) at +0.75 eV. It stays above half of that from +0.33 to +1.03 eV. Unaveraged, it is under 0.002, as in a gap or a very light band, from about −1.14 to −0.79 eV.", "The remaining notes are on the crystal's structure and ground state.", "The magnetic order is undecided, since the lowest states are too close to rank with confidence."]}, "run_times": {"this_property": ["Our DFT code, r²SCAN+rVV10 single point with density of states (24 atoms, 10×10×10 k-mesh, 18×18×18 k-mesh for the density of states, spin-polarised): 50 min on 32 vCPUs (Intel Xeon)."]}}